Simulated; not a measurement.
{"formula": "SrCaF5", "space_group": "P4/mmm", "property": "electric field gradients and quadrupole couplings", "method": {"name": "r²SCAN", "program": "dft", "known_error": "In our tests on 74 crystals, none a known magnet or with a U, 83 quadrupole couplings lay typically 10% from the measured ones, but small ones can be far off, and in four salts with nearly degenerate d orbitals Fe's Mössbauer splittings were mostly 1.6 to 3 times too large."}, "notes": ["The gradients are for atoms at rest. Vzz is the tensor's principal value of largest size. A coupling is the size of eQVzz/h, for the isotope's tabulated quadrupole moment Q (Stone, IAEA, INDC(NDS)-0833, 2021). A site's number counts its element's sites in the structure's order.", "The gradients are those of the magnetic state, whose order, uneven filling of the orbitals or slight distortion can give a site a gradient or an asymmetry that the structure's symmetry forbids. Where it makes a site's atoms differ, the largest is given. An NQR line leaves out the hyperfine field of that order, which would split it.", "The remaining notes are on the crystal's structure and ground state.", "r²SCAN can give a metal moments that are too large, or that the real one lacks, and can choose the wrong order."], "caution": "Some of these results are doubtful; see the notes after them.", "values": {"sites": {"Sr": {"Vzz_1e21_V_per_m2": -1.6, "asymmetry": 0.0, "isotope": "87Sr", "quadrupole_coupling_size_MHz": 11.8, "highest_NQR_line_MHz": 1.97}, "Ca": {"Vzz_1e21_V_per_m2": 0.48, "asymmetry": 0.0, "Vzz_axis": "along c", "isotope": "43Ca", "quadrupole_coupling_size_MHz": 0.476, "highest_NQR_line_MHz": 0.102}, "F1": {"Vzz_1e21_V_per_m2": 31.6, "asymmetry": 0.0}, "F2": {"Vzz_1e21_V_per_m2": -2.48, "asymmetry": 0.6}}}, "structure": {"cell": {"a": 3.925, "c": 5.961}, "sites": [["Sr", "1a", 0, 0, 0], ["Ca", "1d", 0.5, 0.5, 0.5], ["F", "1c", 0.5, 0.5, 0], ["F", "4i", 0, 0.5, 0.2773]], "relaxed_in": "r²SCAN", "starting_structure": "a calculated one from the Alexandria database"}, "ground_state": {"method": "r²SCAN", "program": "dft", "energy_above_hull_meV_per_atom": 88, "magnetic_order": "ferromagnetic", "kind_of_order_is_decided_in_this_method": false}, "notes_on_the_results": {"notes": ["At Sr, F1 and F2, a coarser mesh of k-points may change the gradient by up to a quarter, or by 0.04 × 10²¹ V/m² where it is small.", "The remaining notes are on the crystal's structure and ground state.", "The magnetic order is undecided, since the lowest states are too close to rank with confidence.", "The crystal's carriers and moments are those of holes in its anions' p bands. A functional without exact exchange spreads such holes too far, and so can a hybrid on the same symmetric structure. A real crystal would probably trap them, on single anions or in bonds between two, and not be a magnetic metal."]}, "run_times": {"this_property": ["r²SCAN single point with electric field gradients, 2 runs (7 atoms, spin-polarised): 22 s (2,016 k-points) and 28 s (4,356 k-points) on 16 vCPUs (AMD EPYC)."]}}